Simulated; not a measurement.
{"formula": "YAuSnS3", "space_group": "Pnma", "property": "electric field gradients and quadrupole couplings", "method": {"name": "r²SCAN", "program": "dft", "known_error": "These runs use's own PAW data, which differ from the ground state's."}, "notes": ["The gradients are for atoms at rest. Vzz is the tensor's principal value of largest size. A coupling is the size of eQVzz/h, for the isotope's tabulated quadrupole moment Q (Stone, IAEA, INDC(NDS)-0833, 2021). A site's number counts its element's sites in the structure's order.", "Spin–orbit coupling is left out, which can move the gradients at and beside Au and Sn. In our tests it moved some heavy elements' by next to nothing, and Bi's in Bi₂Se₃ by over half."], "caution": "Some of these results are doubtful; see the notes after them.", "values": {"sites": {"Y": {"Vzz_1e21_V_per_m2": 5.52, "asymmetry": 0.12}, "Au": {"Vzz_1e21_V_per_m2": -48.7, "asymmetry": 0.01, "Vzz_axis": "towards a neighbouring S", "isotope": "197Au", "quadrupole_coupling_size_MHz": 644, "highest_NQR_line_MHz": 322}, "Sn": {"Vzz_1e21_V_per_m2": -9.28, "asymmetry": 0.82}, "S1": {"Vzz_1e21_V_per_m2": 12.0, "asymmetry": 0.12, "isotope": "33S", "quadrupole_coupling_size_MHz": 20.2, "highest_NQR_line_MHz": 10.1}, "S2": {"Vzz_1e21_V_per_m2": -5.95, "asymmetry": 0.7, "isotope": "33S", "quadrupole_coupling_size_MHz": 9.99, "highest_NQR_line_MHz": 5.38}, "S3": {"Vzz_1e21_V_per_m2": 6.26, "asymmetry": 0.05, "isotope": "33S", "quadrupole_coupling_size_MHz": 10.5, "highest_NQR_line_MHz": 5.26}}}, "structure": {"cell": {"a": 9.997, "b": 4.004, "c": 14.444}, "sites": [["Y", "4c", 0.1718, 0.25, 0.0367], ["Au", "4c", 0.1976, 0.25, 0.3521], ["Sn", "4c", 0.0167, 0.25, 0.7068], ["S", "4c", 0.1522, 0.25, 0.5086], ["S", "4c", 0.3033, 0.25, 0.2096], ["S", "4c", 0.4935, 0.25, 0.6088]], "relaxed_in": "r²SCAN", "starting_structure": "a calculated one from the Open Quantum Materials Database"}, "ground_state": {"method": "r²SCAN", "program": "dft", "energy_above_hull_meV_per_atom": 26, "magnetic_order": "none"}, "notes_on_the_results": {"notes": ["Among the atoms of Au, Vzz lies along 2 different directions.", "By Löwdin's projections in the DFT code, Au's d orbitals hold 9.62 electrons, and dxy + dx²−y² − (dxz + dyz)/2 − dz² is +0.21, with z along the axis of Vzz. These counts move charge from anions to cations, so they compare only between sites with like neighbours, and to about 0.03 electron. A positive imbalance makes Vzz more positive, but uneven p orbitals, which aren't counted, often outweigh it.", "The gradient at Au is less sure than the known error says. Those of linear gold(I) were 11 to 38% too small, and those of square-planar gold(III) up to 1.9 mm/s off, most of all where the measured one is near zero.", "Where the asymmetry is near 1, Vzz's sign and axis say little.", "The remaining notes are on the crystal's structure and ground state.", "At its size, the gap in r²SCAN is typically 20 to 40% too narrow, by our tests, and can be under half the real one."]}, "run_times": {"this_property": ["r²SCAN single point with electric field gradients (24 atoms, 72 k-points): 58 s on 4 vCPUs (Intel Xeon).", "r²SCAN single point (24 atoms, 72 k-points): 15 s on 16 vCPUs (AMD EPYC).", "Together these used 7.9 vCPU-minutes."]}}